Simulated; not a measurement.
{"formula": "Au4Si", "space_group": "C222_1", "property": "electric field gradients and quadrupole couplings", "method": {"name": "r²SCAN", "program": "dft", "known_error": "These runs use's own PAW data, which differ from the ground state's."}, "notes": ["The gradients are for atoms at rest. Vzz is the tensor's principal value of largest size. A coupling is the size of eQVzz/h, for the isotope's tabulated quadrupole moment Q (Stone, IAEA, INDC(NDS)-0833, 2021). A site's number counts its element's sites in the structure's order.", "Spin–orbit coupling is left out, which can move the gradients at and beside Au. In our tests it moved some heavy elements' by next to nothing, and Bi's in Bi₂Se₃ by over half."], "caution": "Some of these results are doubtful; see the notes after them.", "structure": {"cell": {"a": 5.979, "b": 7.811, "c": 7.854}, "sites": [["Au", "8c", 0.2132, 0.1803, 0.0077], ["Au", "8c", 0.2271, 0.0005, 0.3218], ["Si", "4b", 0, 0.726, 0.25]], "relaxed_in": "r²SCAN", "starting_structure": "a calculated one from the Open Quantum Materials Database"}, "values": {"sites": {"Au1": {"Vzz_1e21_V_per_m2": 19.2, "asymmetry": 0.27, "Vzz_axis": "at 76° to its shortest bond (to Si)", "isotope": "197Au", "quadrupole_coupling_size_MHz": 254, "highest_NQR_line_MHz": 128}, "Au2": {"Vzz_1e21_V_per_m2": 18.4, "asymmetry": 0.31, "Vzz_axis": "at 68° to its shortest bond (to Si)", "isotope": "197Au", "quadrupole_coupling_size_MHz": 244, "highest_NQR_line_MHz": 124}, "Si": {"Vzz_1e21_V_per_m2": -1.38, "asymmetry": 0.55}}}, "ground_state": {"method": "r²SCAN", "program": "dft", "energy_above_hull_meV_per_atom": 0, "magnetic_order": "none"}, "notes_on_the_results": {"notes": ["By Löwdin's projections in the DFT code, Au1's d orbitals hold 9.71 electrons, and dxy + dx²−y² − (dxz + dyz)/2 − dz² is −0.10, with z along the axis of Vzz; Au2's d orbitals hold 9.70 electrons, and dxy + dx²−y² − (dxz + dyz)/2 − dz² is −0.10, with z along the axis of Vzz. These counts move charge from anions to cations, so they compare only between sites with like neighbours, and to about 0.03 electron. A positive imbalance makes Vzz more positive, but uneven p orbitals, which aren't counted, often outweigh it.", "The gradient at Au1 and Au2 is less sure than the known error says. Those of linear gold(I) were 11 to 38% too small, and those of square-planar gold(III) up to 1.9 mm/s off, most of all where the measured one is near zero.", "At Si, a coarser mesh of k-points may change the gradient by up to a quarter, or by 0.04 × 10²¹ V/m² where it is small."]}, "run_times": {"this_property": ["r²SCAN single point with electric field gradients (10 atoms, 2,352 k-points): 3.1 min on 16 vCPUs (Intel Xeon).", "r²SCAN single point with electric field gradients on a coarser k-mesh as a check (10 atoms, 968 k-points): 62 s on 4 vCPUs (Intel Xeon).", "r²SCAN single point (10 atoms, 500 k-points): 1.7 min on 4 vCPUs (Intel Xeon).", "Together these used 60 vCPU-minutes."]}}